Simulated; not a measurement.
{"series": "On LaF₃(0001), a compound of Al hands one CH₃ to one La atom, and leaves with one of the surface's halogen atoms", "what_changes": "the ligands that stay", "about": "These values are gathered from the members' own records, and the series may have further members that aren't given here. A pair of members is compared in the methods that have both. The methods disagree on it if two put it in opposite orders, each by more than any stated margin, and it's otherwise too close to tell if one is within that margin. Signs are counted likewise. A percentage is null where the mean size is within the margin. Agreement between methods doesn't show that they're right.", "quantities": [{"quantity": "the barrier from the lowest earlier minimum on the surface to the saddle, in eV", "methods_and_checks": ["A model of a step in thermal atomic layer etching. Materials and reagents are varied systematically, so this pair needn't be a known or workable etch. A star marks what is bound to the surface. Each gas is the one written molecule, though some would condense or form dimers, as those of Al and Ga do strongly. Plane-wave PAW DFT on slabs in the DFT code, with no zero-point terms. A learned potential proposed the structures, r²SCAN+rVV10 converged them, and any other method is a single point on those. This sort missed our check against the temperatures at which chlorosilanes begin to exchange Cl for F on fluoride powders, which tests only an order. Over 14 cases, the path's highest point over the free reagent in r²SCAN+rVV10 put 16 of 22 like pairs (73%) in the measured order, where the mark was 75% and chance gives 50%. No other reagent or sort of surface was tested. Si(CH₃)₄, which doesn't react, lay above SiCl₄ on 5 of the 5 fluorides that have both values, where the mark was 5 of 6. No single step's measured barrier was found. RPBE has no dispersion term, so can put a state that dispersion binds, as it does a large adsorbed molecule, far too high. The methods' agreement is therefore also counted without it. A search with twice the effort and another seed led DFT to a highest saddle or a product over 0.1 eV lower in 8 of 28 repeated cases (by up to 1.19 eV), and to another sort of outcome in 3. On bare oxides alone, it found a lower one in 4 of 7. "], "members": [{"member": "Al(CH₃)₃", "note": "F* + Al(CH₃)₃ → CH₃* + AlF(CH₃)₂. Al goes to a bridging F that isn't bonded to that La atom. The Al–F bond is already made at the path's start, and its forming may have a barrier. In r²SCAN+rVV10 this path's own products lie 0.8 eV above the saddle. Once the gas had left, the ligand moved to another atom.", "r²SCAN+rVV10": 1.63, "HSE06-D3(BJ)": 1.64, "rev-vdW-DF2": 1.54, "RPBE": 1.5, "ωB97M-V": 1.65}, {"member": "AlCl(CH₃)₂", "note": "F* + AlCl(CH₃)₂ → CH₃* + AlFCl(CH₃). Al goes to a bridging F of the same La atom. The Al–F bond is already made at the path's start, and its forming may have a barrier. In r²SCAN+rVV10 this path's own products lie 0.8 eV above the saddle. In r²SCAN+rVV10 another proposed path, which wasn't followed, has a saddle 1.8 eV lower. Its own record lists a doubt.", "r²SCAN+rVV10": 2.21, "HSE06-D3(BJ)": 2.25, "rev-vdW-DF2": 2.19, "RPBE": 2.29, "ωB97M-V": 2.26}], "agreement": {"margin": 0.03, "all methods but RPBE": {"on_each_member's_sign": {"agree": 2, "disagree": 0}, "on_each_pair's_order": {"agree": 1, "disagree": 0}}, "all methods": {"on_each_member's_sign": {"agree": 2, "disagree": 0}, "on_each_pair's_order": {"agree": 1, "disagree": 0}}, "HSE06-D3(BJ) against r²SCAN+rVV10": {"on_each_member's_sign": {"agree": 2, "disagree": 0}, "on_each_pair's_order": {"agree": 1, "disagree": 0}, "mean_difference": 0.025, "mean_absolute_difference_as_percent_of_the_mean_size": 1.3, "mean_absolute_difference_in_changes_between_members_as_percent_of_their_mean_size": 5.2}, "rev-vdW-DF2 against r²SCAN+rVV10": {"on_each_member's_sign": {"agree": 2, "disagree": 0}, "on_each_pair's_order": {"agree": 1, "disagree": 0}, "mean_difference": -0.055, "mean_absolute_difference_as_percent_of_the_mean_size": 2.9, "mean_absolute_difference_in_changes_between_members_as_percent_of_their_mean_size": 12.1}, "ωB97M-V against r²SCAN+rVV10": {"on_each_member's_sign": {"agree": 2, "disagree": 0}, "on_each_pair's_order": {"agree": 1, "disagree": 0}, "mean_difference": 0.035, "mean_absolute_difference_as_percent_of_the_mean_size": 1.8, "mean_absolute_difference_in_changes_between_members_as_percent_of_their_mean_size": 5.2}, "RPBE against r²SCAN+rVV10": {"on_each_member's_sign": {"agree": 2, "disagree": 0}, "on_each_pair's_order": {"agree": 1, "disagree": 0}, "mean_difference": -0.025, "mean_absolute_difference_as_percent_of_the_mean_size": 5.5, "mean_absolute_difference_in_changes_between_members_as_percent_of_their_mean_size": 36.2}}}, {"quantity": "the largest rise on the whole way from the reactants to the products, any desorption included, in eV", "methods_and_checks": ["A model of a step in thermal atomic layer etching. Materials and reagents are varied systematically, so this pair needn't be a known or workable etch. A star marks what is bound to the surface. Each gas is the one written molecule, though some would condense or form dimers, as those of Al and Ga do strongly. Plane-wave PAW DFT on slabs in the DFT code, with no zero-point terms. A learned potential proposed the structures, r²SCAN+rVV10 converged them, and any other method is a single point on those. This sort missed our check against the temperatures at which chlorosilanes begin to exchange Cl for F on fluoride powders, which tests only an order. Over 14 cases, the path's highest point over the free reagent in r²SCAN+rVV10 put 16 of 22 like pairs (73%) in the measured order, where the mark was 75% and chance gives 50%. No other reagent or sort of surface was tested. Si(CH₃)₄, which doesn't react, lay above SiCl₄ on 5 of the 5 fluorides that have both values, where the mark was 5 of 6. No single step's measured barrier was found. RPBE has no dispersion term, so can put a state that dispersion binds, as it does a large adsorbed molecule, far too high. The methods' agreement is therefore also counted without it. A search with twice the effort and another seed led DFT to a highest saddle or a product over 0.1 eV lower in 8 of 28 repeated cases (by up to 1.19 eV), and to another sort of outcome in 3. On bare oxides alone, it found a lower one in 4 of 7. "], "members": [{"member": "Al(CH₃)₃", "note": "F* + Al(CH₃)₃ → CH₃* + AlF(CH₃)₂. Al goes to a bridging F that isn't bonded to that La atom. The Al–F bond is already made at the path's start, and its forming may have a barrier. In r²SCAN+rVV10 this path's own products lie 0.8 eV above the saddle. Once the gas had left, the ligand moved to another atom.", "r²SCAN+rVV10": 2.43, "HSE06-D3(BJ)": 2.44, "rev-vdW-DF2": 2.09, "RPBE": 1.5, "ωB97M-V": 2.41}, {"member": "AlCl(CH₃)₂", "note": "F* + AlCl(CH₃)₂ → CH₃* + AlFCl(CH₃). Al goes to a bridging F of the same La atom. The Al–F bond is already made at the path's start, and its forming may have a barrier. In r²SCAN+rVV10 this path's own products lie 0.8 eV above the saddle. In r²SCAN+rVV10 another proposed path, which wasn't followed, has a saddle 1.8 eV lower. Its own record lists a doubt.", "r²SCAN+rVV10": 2.97, "HSE06-D3(BJ)": 3.03, "rev-vdW-DF2": 2.66, "RPBE": 2.29, "ωB97M-V": 2.96}], "agreement": {"margin": 0.03, "all methods but RPBE": {"on_each_member's_sign": {"agree": 2, "disagree": 0}, "on_each_pair's_order": {"agree": 1, "disagree": 0}}, "all methods": {"on_each_member's_sign": {"agree": 2, "disagree": 0}, "on_each_pair's_order": {"agree": 1, "disagree": 0}}, "HSE06-D3(BJ) against r²SCAN+rVV10": {"on_each_member's_sign": {"agree": 2, "disagree": 0}, "on_each_pair's_order": {"agree": 1, "disagree": 0}, "mean_difference": 0.035, "mean_absolute_difference_as_percent_of_the_mean_size": 1.3, "mean_absolute_difference_in_changes_between_members_as_percent_of_their_mean_size": 9.3}, "rev-vdW-DF2 against r²SCAN+rVV10": {"on_each_member's_sign": {"agree": 2, "disagree": 0}, "on_each_pair's_order": {"agree": 1, "disagree": 0}, "mean_difference": -0.325, "mean_absolute_difference_as_percent_of_the_mean_size": 12.0, "mean_absolute_difference_in_changes_between_members_as_percent_of_their_mean_size": 5.6}, "ωB97M-V against r²SCAN+rVV10": {"on_each_member's_sign": {"agree": 2, "disagree": 0}, "on_each_pair's_order": {"agree": 1, "disagree": 0}, "mean_difference": -0.015, "mean_absolute_difference_as_percent_of_the_mean_size": 0.6, "mean_absolute_difference_in_changes_between_members_as_percent_of_their_mean_size": 1.9}, "RPBE against r²SCAN+rVV10": {"on_each_member's_sign": {"agree": 2, "disagree": 0}, "on_each_pair's_order": {"agree": 1, "disagree": 0}, "mean_difference": -0.805, "mean_absolute_difference_as_percent_of_the_mean_size": 29.8, "mean_absolute_difference_in_changes_between_members_as_percent_of_their_mean_size": 46.3}}}, {"quantity": "the saddle's energy from the gas, in eV", "methods_and_checks": ["A model of a step in thermal atomic layer etching. Materials and reagents are varied systematically, so this pair needn't be a known or workable etch. A star marks what is bound to the surface. Each gas is the one written molecule, though some would condense or form dimers, as those of Al and Ga do strongly. Plane-wave PAW DFT on slabs in the DFT code, with no zero-point terms. A learned potential proposed the structures, r²SCAN+rVV10 converged them, and any other method is a single point on those. This sort missed our check against the temperatures at which chlorosilanes begin to exchange Cl for F on fluoride powders, which tests only an order. Over 14 cases, the path's highest point over the free reagent in r²SCAN+rVV10 put 16 of 22 like pairs (73%) in the measured order, where the mark was 75% and chance gives 50%. No other reagent or sort of surface was tested. Si(CH₃)₄, which doesn't react, lay above SiCl₄ on 5 of the 5 fluorides that have both values, where the mark was 5 of 6. No single step's measured barrier was found. RPBE has no dispersion term, so can put a state that dispersion binds, as it does a large adsorbed molecule, far too high. The methods' agreement is therefore also counted without it. A search with twice the effort and another seed led DFT to a highest saddle or a product over 0.1 eV lower in 8 of 28 repeated cases (by up to 1.19 eV), and to another sort of outcome in 3. On bare oxides alone, it found a lower one in 4 of 7. "], "members": [{"member": "Al(CH₃)₃", "note": "F* + Al(CH₃)₃ → CH₃* + AlF(CH₃)₂. Al goes to a bridging F that isn't bonded to that La atom. The Al–F bond is already made at the path's start, and its forming may have a barrier. In r²SCAN+rVV10 this path's own products lie 0.8 eV above the saddle. Once the gas had left, the ligand moved to another atom.", "r²SCAN+rVV10": 0.07, "HSE06-D3(BJ)": 0.04, "rev-vdW-DF2": 0.31, "RPBE": 1.31, "ωB97M-V": 0.1}, {"member": "AlCl(CH₃)₂", "note": "F* + AlCl(CH₃)₂ → CH₃* + AlFCl(CH₃). Al goes to a bridging F of the same La atom. The Al–F bond is already made at the path's start, and its forming may have a barrier. In r²SCAN+rVV10 this path's own products lie 0.8 eV above the saddle. In r²SCAN+rVV10 another proposed path, which wasn't followed, has a saddle 1.8 eV lower. Its own record lists a doubt.", "r²SCAN+rVV10": 0.27, "HSE06-D3(BJ)": 0.24, "rev-vdW-DF2": 0.56, "RPBE": 1.63, "ωB97M-V": 0.34}], "agreement": {"margin": 0.03, "all methods but RPBE": {"on_each_member's_sign": {"agree": 2, "disagree": 0}, "on_each_pair's_order": {"agree": 1, "disagree": 0}}, "all methods": {"on_each_member's_sign": {"agree": 2, "disagree": 0}, "on_each_pair's_order": {"agree": 1, "disagree": 0}}, "HSE06-D3(BJ) against r²SCAN+rVV10": {"on_each_member's_sign": {"agree": 2, "disagree": 0}, "on_each_pair's_order": {"agree": 1, "disagree": 0}, "mean_difference": -0.03, "mean_absolute_difference_as_percent_of_the_mean_size": 17.6, "mean_absolute_difference_in_changes_between_members_as_percent_of_their_mean_size": 0.0}, "rev-vdW-DF2 against r²SCAN+rVV10": {"on_each_member's_sign": {"agree": 2, "disagree": 0}, "on_each_pair's_order": {"agree": 1, "disagree": 0}, "mean_difference": 0.265, "mean_absolute_difference_as_percent_of_the_mean_size": 155.9, "mean_absolute_difference_in_changes_between_members_as_percent_of_their_mean_size": 25.0}, "ωB97M-V against r²SCAN+rVV10": {"on_each_member's_sign": {"agree": 2, "disagree": 0}, "on_each_pair's_order": {"agree": 1, "disagree": 0}, "mean_difference": 0.05, "mean_absolute_difference_as_percent_of_the_mean_size": 29.4, "mean_absolute_difference_in_changes_between_members_as_percent_of_their_mean_size": 20.0}, "RPBE against r²SCAN+rVV10": {"on_each_member's_sign": {"agree": 2, "disagree": 0}, "on_each_pair's_order": {"agree": 1, "disagree": 0}, "mean_difference": 1.3, "mean_absolute_difference_as_percent_of_the_mean_size": 764.7, "mean_absolute_difference_in_changes_between_members_as_percent_of_their_mean_size": 60.0}}}, {"quantity": "the adsorption energy, in eV", "methods_and_checks": ["A model of a step in thermal atomic layer etching. Materials and reagents are varied systematically, so this pair needn't be a known or workable etch. A star marks what is bound to the surface. Each gas is the one written molecule, though some would condense or form dimers, as those of Al and Ga do strongly. Plane-wave PAW DFT on slabs in the DFT code, with no zero-point terms. A learned potential proposed the structures, r²SCAN+rVV10 converged them, and any other method is a single point on those. This sort missed our check against the temperatures at which chlorosilanes begin to exchange Cl for F on fluoride powders, which tests only an order. Over 14 cases, the path's highest point over the free reagent in r²SCAN+rVV10 put 16 of 22 like pairs (73%) in the measured order, where the mark was 75% and chance gives 50%. No other reagent or sort of surface was tested. Si(CH₃)₄, which doesn't react, lay above SiCl₄ on 5 of the 5 fluorides that have both values, where the mark was 5 of 6. No single step's measured barrier was found. RPBE has no dispersion term, so can put a state that dispersion binds, as it does a large adsorbed molecule, far too high. The methods' agreement is therefore also counted without it. A search with twice the effort and another seed led DFT to a highest saddle or a product over 0.1 eV lower in 8 of 28 repeated cases (by up to 1.19 eV), and to another sort of outcome in 3. On bare oxides alone, it found a lower one in 4 of 7. "], "members": [{"member": "Al(CH₃)₃", "note": "F* + Al(CH₃)₃ → CH₃* + AlF(CH₃)₂. The gas is bound as an adduct, by its Al to the surface's F. Once the gas had left, the ligand moved to another atom.", "r²SCAN+rVV10": -1.56, "HSE06-D3(BJ)": -1.6, "rev-vdW-DF2": -1.24, "RPBE": -0.2, "ωB97M-V": -1.55}, {"member": "AlCl(CH₃)₂", "note": "F* + AlCl(CH₃)₂ → CH₃* + AlFCl(CH₃). The gas is bound as an adduct, by its Al to the surface's F. Its own record lists a doubt.", "r²SCAN+rVV10": -1.94, "HSE06-D3(BJ)": -2.01, "rev-vdW-DF2": -1.62, "RPBE": -0.65, "ωB97M-V": -1.93}], "agreement": {"margin": 0.03, "all methods but RPBE": {"on_each_member's_sign": {"agree": 2, "disagree": 0}, "on_each_pair's_order": {"agree": 1, "disagree": 0}}, "all methods": {"on_each_member's_sign": {"agree": 2, "disagree": 0}, "on_each_pair's_order": {"agree": 1, "disagree": 0}}, "HSE06-D3(BJ) against r²SCAN+rVV10": {"on_each_member's_sign": {"agree": 2, "disagree": 0}, "on_each_pair's_order": {"agree": 1, "disagree": 0}, "mean_difference": -0.055, "mean_absolute_difference_as_percent_of_the_mean_size": 3.1, "mean_absolute_difference_in_changes_between_members_as_percent_of_their_mean_size": 7.9}, "rev-vdW-DF2 against r²SCAN+rVV10": {"on_each_member's_sign": {"agree": 2, "disagree": 0}, "on_each_pair's_order": {"agree": 1, "disagree": 0}, "mean_difference": 0.32, "mean_absolute_difference_as_percent_of_the_mean_size": 18.3, "mean_absolute_difference_in_changes_between_members_as_percent_of_their_mean_size": 0.0}, "ωB97M-V against r²SCAN+rVV10": {"on_each_member's_sign": {"agree": 2, "disagree": 0}, "on_each_pair's_order": {"agree": 1, "disagree": 0}, "mean_difference": 0.01, "mean_absolute_difference_as_percent_of_the_mean_size": 0.6, "mean_absolute_difference_in_changes_between_members_as_percent_of_their_mean_size": 0.0}, "RPBE against r²SCAN+rVV10": {"on_each_member's_sign": {"agree": 2, "disagree": 0}, "on_each_pair's_order": {"agree": 1, "disagree": 0}, "mean_difference": 1.33, "mean_absolute_difference_as_percent_of_the_mean_size": 75.7, "mean_absolute_difference_in_changes_between_members_as_percent_of_their_mean_size": 18.4}}}, {"quantity": "the reaction energy, in eV", "methods_and_checks": ["A model of a step in thermal atomic layer etching. Materials and reagents are varied systematically, so this pair needn't be a known or workable etch. A star marks what is bound to the surface. Each gas is the one written molecule, though some would condense or form dimers, as those of Al and Ga do strongly. Plane-wave PAW DFT on slabs in the DFT code, with no zero-point terms. A learned potential proposed the structures, r²SCAN+rVV10 converged them, and any other method is a single point on those. This sort missed our check against the temperatures at which chlorosilanes begin to exchange Cl for F on fluoride powders, which tests only an order. Over 14 cases, the path's highest point over the free reagent in r²SCAN+rVV10 put 16 of 22 like pairs (73%) in the measured order, where the mark was 75% and chance gives 50%. No other reagent or sort of surface was tested. Si(CH₃)₄, which doesn't react, lay above SiCl₄ on 5 of the 5 fluorides that have both values, where the mark was 5 of 6. No single step's measured barrier was found. RPBE has no dispersion term, so can put a state that dispersion binds, as it does a large adsorbed molecule, far too high. The methods' agreement is therefore also counted without it. A search with twice the effort and another seed led DFT to a highest saddle or a product over 0.1 eV lower in 8 of 28 repeated cases (by up to 1.19 eV), and to another sort of outcome in 3. On bare oxides alone, it found a lower one in 4 of 7. "], "members": [{"member": "Al(CH₃)₃", "note": "F* + Al(CH₃)₃ → CH₃* + AlF(CH₃)₂. Once the gas had left, the ligand moved to another atom.", "r²SCAN+rVV10": 0.87, "HSE06-D3(BJ)": 0.84, "rev-vdW-DF2": 0.86, "RPBE": 1.03, "ωB97M-V": 0.87}, {"member": "AlCl(CH₃)₂", "note": "F* + AlCl(CH₃)₂ → CH₃* + AlFCl(CH₃). Its own record lists a doubt.", "r²SCAN+rVV10": 1.04, "HSE06-D3(BJ)": 1.02, "rev-vdW-DF2": 1.03, "RPBE": 1.2, "ωB97M-V": 1.04}], "agreement": {"margin": 0.03, "all methods but RPBE": {"on_each_member's_sign": {"agree": 2, "disagree": 0}, "on_each_pair's_order": {"agree": 1, "disagree": 0}}, "all methods": {"on_each_member's_sign": {"agree": 2, "disagree": 0}, "on_each_pair's_order": {"agree": 1, "disagree": 0}}, "HSE06-D3(BJ) against r²SCAN+rVV10": {"on_each_member's_sign": {"agree": 2, "disagree": 0}, "on_each_pair's_order": {"agree": 1, "disagree": 0}, "mean_difference": -0.025, "mean_absolute_difference_as_percent_of_the_mean_size": 2.6, "mean_absolute_difference_in_changes_between_members_as_percent_of_their_mean_size": 5.9}, "rev-vdW-DF2 against r²SCAN+rVV10": {"on_each_member's_sign": {"agree": 2, "disagree": 0}, "on_each_pair's_order": {"agree": 1, "disagree": 0}, "mean_difference": -0.01, "mean_absolute_difference_as_percent_of_the_mean_size": 1.0, "mean_absolute_difference_in_changes_between_members_as_percent_of_their_mean_size": 0.0}, "ωB97M-V against r²SCAN+rVV10": {"on_each_member's_sign": {"agree": 2, "disagree": 0}, "on_each_pair's_order": {"agree": 1, "disagree": 0}, "mean_difference": 0.0, "mean_absolute_difference_as_percent_of_the_mean_size": 0.0, "mean_absolute_difference_in_changes_between_members_as_percent_of_their_mean_size": 0.0}, "RPBE against r²SCAN+rVV10": {"on_each_member's_sign": {"agree": 2, "disagree": 0}, "on_each_pair's_order": {"agree": 1, "disagree": 0}, "mean_difference": 0.16, "mean_absolute_difference_as_percent_of_the_mean_size": 16.8, "mean_absolute_difference_in_changes_between_members_as_percent_of_their_mean_size": 0.0}}}]}